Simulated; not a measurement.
{"film": "amorphous In–Zn oxide (In:Zn = 2:1)", "defect": "one added H", "method": "Plane-wave PAW DFT in VASP 6.6.1, with the potentials In_d, Ga_d_GW, Zn, O and H, at 450 eV, in a periodic amorphous cell of about 72 metal atoms, made self-consistent at the one k-point (¼, ¼, ¼). Each run begins with a rough one in PBEsol, which in a charged cell gives a BRMIX warning, as it starts from neutral atoms. Every run is a single point at a structure that r²SCAN relaxed in our DFT code, in a cell that a learned potential had quenched. A defect's structure is a minimum from a search about one site. It needn't be the lowest there, nor its charge the stable one. The cell has one defect for about 100 O, and a uniform background cancels any charge. Its O are matched to the perfect film's by the least movement, which also names any vacant site, and a distance from the defect is from the nearest of that site and its H. r²SCAN and LAK are meta-GGAs, and HSE06 is a screened hybrid. A shift is a core electron's binding energy, as XPS sees it, less its element's mean in the perfect cell. An initial-state shift has no hole, and is that of the depth of r²SCAN's 1s level, for the metals too. A shift with the hole comes from the cost in total energy of taking an electron from one atom's O 1s, In 3d, Ga 2p or Zn 2p shell and out of the cell, while the valence electrons relax, without spin, and the atoms and the other core electrons are held. That cost less the 1s level's depth is set against its mean over eight O, or two atoms of that metal, drawn at random from the perfect cell, and the difference is added to the initial-state shift. A defect's cell is aligned with the perfect one on the levels of the half of the atoms that lie furthest from the defect. The atoms described are any hydroxyl's O, the nearest metal to any H on metal and, where electrons are trapped, the nearby metal or pair of metals whose spheres gain most s electrons in r²SCAN. Beside an H, those must also match the metals that hold the electrons in our DFT code. If that leaves no O or no metal, the most changed one is added, which is that within 4 Å whose 1s level the defect moves most, up or down. In, Ga and Zn count as bonded to O within 2.65, 2.35 and 2.5 Å, and to H within 2.45, 2.2 and 2.25, and H to O within 1.3.", "film's_making": "The film is modelled by 8 cubic, periodic and stoichiometric cells of 168 atoms, with no surface and no hydrogen of their own. A learned potential cooled each from a melt, at 30 K/ps from 1,900 to 700 K, at no pressure. Most compositions were cooled more slowly, but those like this one then tend to crystallise. r²SCAN relaxed the cells to zero pressure, though a cube keeps a shear stress of about 1 GPa, and aged them: it put a vacancy (neutral, and +2) or a proton at each O, or a hydride beside each metal atom, relaxed, undid that and relaxed again, and kept any form that was over 0.04 eV lower with no O–O or metal–metal bond. A wider search can still find lower ones. A sputtered or ALD film isn't made so, and its structure may differ.", "known_errors": "An initial-state shift can have the wrong sign beside a defect: in our first 450 or so defects, r²SCAN's hole added 0.4 to 1.0 eV at a hydroxyl, and took 0.3 to 1.0 eV from a metal with trapped electrons, 0.2 ± 0.1 from a hydride's metal and 0.1 ± 0.2 from an O beside a vacancy. Beside a charged defect that was alone, with no free carriers, the shifts would be roughly 0.2 eV higher for each positive charge and lower for each negative one, which can be 100% of them, and that isn't added. The few drawn atoms leave the zero of the shifts with a hole unsure by about 0.04 eV, or 8% of a shift of 0.5 eV. In five defects' cells, a cutoff of 600 eV or four k-points moved r²SCAN's shifts by at most 0.01 eV, or 2% of their mean size. Between gases, such shifts were within about 5% of those of PySCF with all electrons, though each metal had only two or three gases. No larger cell was tried, and no second code has repeated a film.", "lab_check": "Against hydroxyls' measured O 1s shifts in eight crystalline hydroxides and oxyhydroxides, r²SCAN's were 14% (0.16 eV) off on average, mostly too small, which passes our bar of 25%. LAK's and HSE06's were 12% off. In amorphous InGaZnO₄, ZnGa₂O₄ and ZnAl₂O₄, seven separations of O 1s from a metal's line, less the same in that metal's own oxide, were 92% (0.23 eV) off in r²SCAN, which misses that bar, though the sources themselves scatter by 0.1 to 0.3 eV. The shifts of metal–metal bonds in GaSe and InSe had the right sign and were 33% too small, but are too few for a test. No shift at a vacancy or a hydride was checked.", "series": "XPS shifts: added H atoms in amorphous In–Zn oxide (In:Zn = 2:1)", "cell": {"name": "cell 2, site 156", "atoms_with_no_defect": "In48 Zn24 O96", "side_Å": 13.0, "film's_density_g/cm³": 6.48}, "charge": "−1", "hydrogen_is": "H on metal", "atoms_within_4_Å_of_the_defect_or_described_below,_by_their_numbers_in_this_cell,_xyz_in_Å": "H 168: 0.00 0.00 0.00; Zn 66: 0.10 0.77 1.46; In 14: 1.53 -1.01 -0.68; O 126: 0.31 -2.41 0.33; O 156: -1.78 1.10 -1.31; O 145: 0.33 2.51 0.70; Zn 69: -1.43 -2.28 -0.51; O 107: 0.68 -0.69 -2.63; O 138: 2.74 0.57 0.21; In 9: -2.65 0.75 0.65; O 153: 1.29 -0.20 2.59; O 74: -1.58 1.05 2.37; O 123: -2.92 -1.25 0.01; In 31: -0.42 2.84 -1.46; O 111: 1.63 2.25 -1.68; In 43: -1.36 -0.19 -2.99; In 3: 0.39 -2.21 2.42; In 24: 2.37 2.68 0.38; O 84: -1.64 -1.75 3.04; O 150: -1.69 -2.31 -2.63; In 37: 3.37 -0.67 1.83", "about_this_form": ["This form came from a search for H on metal, which usually isn't the lowest at this charge: in r²SCAN a hydroxyl beside a metal–metal bond is often lower."], "atoms": [{"line": "O 1s of atom 126", "is": "the most changed O within 4 Å", "neighbours_(and_how_many_O_each_metal_has)": "Zn at 1.93 Å (4 O), In at 2.10 Å (5 O), In at 2.11 Å (4 O)", "from_the_defect_Å": 2.45, "in_the_perfect_film": "Zn at 1.99 Å (4 O), In at 2.10 Å (5 O), Zn at 2.12 Å (4 O), In at 2.23 Å (6 O)", "moved_from_there_Å": 1.23, "initial-state_shift_in_r²SCAN_eV": -0.31, "of_which_the_change_from_the_perfect_film_eV": -0.6, "shift_with_the_hole_eV": {"r²SCAN": -0.37, "LAK": -0.38, "HSE06": -0.38}}, {"line": "Zn 2p of atom 66", "is": "the nearest metal to an H on metal", "neighbours": "O at 1.91, 1.91 and 1.93 Å; H at 1.66 Å; nearest metal In at 2.87 Å", "from_the_defect_Å": 1.66, "in_the_perfect_film": "O at 1.90, 1.92, 1.94 and 2.12 Å; nearest metal In at 2.86 Å", "moved_from_there_Å": 0.17, "initial-state_shift_in_r²SCAN_eV": 0.15, "of_which_the_change_from_the_perfect_film_eV": 0.28, "shift_with_the_hole_eV": {"r²SCAN": -0.29, "LAK": -0.35, "HSE06": -0.31}}], "other_atoms_within_4_Å": {"columns": "the atom (and its neighbours), its distance from the defect in Å, its initial-state shift in r²SCAN, and the change in that from the perfect film, in eV", "rows": ["In 14 (4 O and 1 H, was 5 O) 1.96 0.27 -0.03", "O 156 (In3Zn) 2.47 0.03 0.00", "O 145 (In3Zn) 2.62 -0.18 -0.03", "Zn 69 (4 O) 2.74 -0.07 0.08", "O 107 (In3Zn) 2.80 0.25 -0.02", "O 138 (In4) 2.81 -0.25 -0.06", "In 9 (5 O) 2.83 -0.01 0.09", "O 153 (In3Zn) 2.90 0.11 0.17", "O 74 (InZn2) 3.04 -0.47 0.10", "O 123 (In2Zn) 3.17 -0.17 0.18", "In 31 (6 O) 3.22 0.05 0.09", "O 111 (In4) 3.25 -0.14 0.07", "In 43 (6 O) 3.29 0.15 0.09", "In 3 (5 O, was 6 O) 3.30 -0.27 -0.09", "In 24 (6 O) 3.60 -0.15 0.02", "O 84 (In3Zn) 3.87 -0.22 0.16", "O 150 (In3Zn) 3.89 0.33 0.14", "In 37 (5 O) 3.90 -0.23 -0.12"]}, "initial-state_shifts_in_r²SCAN_of_the_cell's_96_O": {"mean_change_from_the_perfect_film_of_the_11_within_4_Å_eV": 0.01, "greatest_eV": {"here": 0.8, "at_the_same_sites_in_the_perfect_film": 0.72}, "number_over_+0.8_eV": {"here": 1, "at_the_same_sites_in_the_perfect_film": 0}}, "rough_addition_to_the_shifts_beside_the_defect_if_it_were_alone,_with_no_background_or_free_carriers,_as_a_point_charge_in_the_film's_calculated_static_permittivity_eV": -0.18, "mean_seconds_for_one_hole_on_16_vCPUs,_with_the_last_two_starting_from_r²SCAN's_orbitals": {"the start in PBEsol": 230, "r²SCAN": 529, "LAK": 610, "HSE06": 2560}, "run_times": ["r²SCAN ground state, with core levels and field gradients, in VASP, 2 runs (168 to 169 atoms): 437 to 731 s each on 16 vCPUs (AMD EPYC, Intel Xeon).", "single points with a core hole in r²SCAN, then LAK, then HSE06, in VASP, 2 runs (169 atoms): 3,580 to 4,280 s each on 16 vCPUs (Intel Xeon).", "LAK ground state, with core levels and field gradients, in VASP (169 atoms): 511 s on 16 vCPUs (Intel Xeon).", "HSE06 ground state, with core levels and field gradients, in VASP (169 atoms): 2,334 s on 16 vCPUs (Intel Xeon)."]}